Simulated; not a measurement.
{"material": "amorphous SiO₂/largely crystalline HfO₂ with an oxide layer of 50% La and 50% Mo", "family": "dipole layers between amorphous silica and largely crystalline hafnia", "design": {"dopant": "La", "codopant": "Mo", "share": 50}, "added_cations_1e14_per_cm2": {"La": 3.63, "Mo": 3.63}, "method": "Learned potentials made this structure. NEP89 quenched the two films, and PET-MAD relaxed them, and then, with every mass set to 25 u, melted the middle of the stack at 5000 K, held it at 3200 K for 4.5 ps, cooled it to 1400 K in 9 ps and then to 100 K, and relaxed it. r²SCAN at 500 eV (PAW, Γ point, dipole correction) then relaxed it for up to 12 steps, towards 0.12 eV/Å. Atoms tagged 0 stayed where the potentials put them, and those tagged 2 moved as one body. The undoped stacks' and crystalline oxides' values were calculated beforehand in the DFT code, with the same PAW files. A threshold shift is the vacuum step of a blank, which is the same stack with a layer of HfO₂, less this stack's.", "check_against_measurements": "This method missed its check: for six elements, differences between mean shifts were 0.32 V off, where 0.25 was allowed and predicting no change gives 0.44. That supports a large change's direction, and not its size. The other quantities are unchecked. No measured shift was compared for Mo.", "limits": "There is no silicon channel, gate metal or fixed charge, and the layer was put at the interface by hand. The potentials have no explicit long-range electrostatics. PET-MAD's energies favour large dipoles more than r²SCAN's do, so it probably exaggerates differences between layers. The slab's free faces can set its gap. The melt's height is fixed by an assumed volume for each oxide, which the added thickness mostly repeats.", "note": "This is one small glass. Its step scatters from glass to glass by 0.6 to 1.2 V, depending on the layer, so only the mean of many is a prediction. A state's shares are as the DFT code divides it among the atoms, and another division would give other shares.", "zero_of_the_shifts": "The blank only adds HfO₂ to HfO₂, which should shift nothing, yet its vacuum step lies 0.26 ± 0.05 V from that of the stack with no layer, for an unknown cause. So the zero of these shifts is unsure by about that much, and those from the blank were mostly more negative than the measured ones.", "threshold_shift_of_all_cells_V": {"mean": -0.446, "standard_error": 0.066, "cells": 127, "mean_from_the_stack_with_no_layer": -0.179}, "r2SCAN": {"vacuum_step_hafnia_less_silica_eV": -0.365, "slab_gap_eV": 2.15, "highest_filled_state_shares": {"O": 0.95, "Si": 0.0, "Hf": 0.05, "La": 0.0, "Mo": 0.0}, "lowest_empty_state_shares": {"O": 0.36, "Si": 0.03, "Hf": 0.0, "La": 0.0, "Mo": 0.6}, "threshold_shift_V": -1.243, "largest_force_left_eV_per_angstrom": 0.104, "dopants": {"La": {"effective_coordination_number": 6.14, "oxygen_bond_angstrom": 2.481, "share_of_its_oxygens_on_Si": 0.12, "share_of_its_oxygens_on_Hf": 0.83}, "Mo": {"effective_coordination_number": 4.22, "oxygen_bond_angstrom": 1.803, "share_of_its_oxygens_on_Si": 0.32, "share_of_its_oxygens_on_Hf": 0.37}}, "Si_O_Si_bridges": 42, "oxygens_on_one_Si": 12, "O_O_bonds": 0}, "structure_from_the_learned_potentials": {"cell_angstrom": [10.5, 10.5, 30.0], "elements": "O O O Si O Si O Si O O O Si Si O Si O Si O O Si O O O Si Si O O O Si Si O Si O Si O Si O Si O Si O O Si O Si O O O O Si O O O O O O O O O O Si O Si O Si O O O O O Si O Hf Hf O Hf O O O O O O Hf O Hf Hf O Hf O Hf O O O O O Hf Hf Hf O O Hf O Hf O O O O Hf Hf O O O Hf O O O Hf O O Hf O O O Hf O O O O O O Hf O Hf O O O Hf O O Hf O O Hf O O O La Mo O O La O O O O O O O O La Mo O O O O O Mo O Mo La", "tags": "11101001101000111110100100000011100101010110010010110101001111001000111022211212212212111122111211121212112121212212112221222121211121221212122111111111111111111111111111", "positions_angstrom": [[3.053, 5.6, 9.909], [6.877, 0.039, 13.71], [4.434, 0.08, 9.641], [3.048, 6.274, 8.393], [5.709, 6.076, 9.892], [3.704, 4.766, 5.928], [3.866, 1.414, 7.438], [5.455, 9.769, 10.62], [7.96, 1.976, 15.124], [5.513, 8.206, 5.313], [7.262, 5.349, 12.152], [8.765, 9.824, 6.246], [5.03, 0.634, 8.255], [2.208, 0.648, 5.489], [3.982, 7.958, 12.754], [8.305, 9.592, 11.695], [5.657, 7.363, 8.91], [9.82, 9.419, 9.504], [8.852, 1.838, 9.663], [8.962, 6.721, 6.437], [9.41, 4.506, 14.634], [8.94, 5.704, 7.717], [10.147, 10.12, 5.402], [2.71, 9.791, 17.447], [7.987, 1.631, 8.232], [7.657, 6.452, 5.466], [0.04, 3.918, 8.874], [5.44, 9.821, 7.364], [5.764, 9.775, 5.757], [8.961, 4.293, 8.513], [4.85, 9.074, 11.924], [9.272, 8.645, 10.835], [0.804, 1.23, 9.161], [3.611, 1.467, 5.838], [2.461, 5.691, 5.325], [6.31, 3.992, 12.311], [8.666, 0.412, 7.436], [0.422, 1.595, 12.648], [1.766, 6.825, 7.572], [0.751, 10.103, 9.047], [6.324, 6.992, 7.511], [8.255, 4.604, 9.938], [4.444, 5.545, 10.778], [6.371, 1.542, 8.305], [6.106, 6.777, 5.905], [2.997, 8.278, 16.984], [8.414, 3.063, 7.583], [5.112, 5.533, 5.502], [4.251, 6.506, 12.056], [1.471, 6.856, 5.963], [6.219, 8.651, 9.711], [1.24, 0.252, 12.264], [4.819, 0.511, 5.161], [3.072, 3.809, 14.878], [8.879, 8.308, 6.842], [5.01, 4.109, 11.324], [3.632, 4.993, 7.548], [3.628, 3.132, 5.516], [7.115, 2.606, 12.276], [0.354, 2.604, 11.34], [1.428, 9.259, 11.679], [5.781, 4.32, 13.818], [1.202, 9.896, 5.908], [1.726, 8.403, 5.428], [8.494, 5.688, 11.118], [1.096, 9.805, 7.512], [4.09, 7.516, 8.592], [7.354, 10.024, 5.429], [9.37, 1.17, 12.906], [2.459, 8.427, 12.558], [10.426, 2.447, 9.768], [10.402, 6.494, 5.695], [4.101, 9.431, 24.405], [9.358, 9.426, 24.417], [5.248, 0.678, 24.839], [2.932, 9.593, 20.751], [9.862, 6.269, 17.969], [0.322, 2.426, 23.02], [6.916, 7.641, 21.285], [5.573, 5.93, 23.02], [5.244, 4.181, 24.834], [4.649, 6.344, 18.284], [4.097, 5.928, 24.404], [8.104, 2.426, 22.834], [1.893, 2.39, 15.813], [1.439, 0.678, 23.302], [6.902, 4.367, 21.241], [0.055, 0.336, 18.577], [6.007, 3.4, 18.936], [8.092, 5.955, 20.78], [0.325, 9.428, 23.022], [8.099, 5.93, 22.833], [1.735, 4.202, 21.198], [9.455, 4.544, 20.183], [9.376, 7.643, 20.386], [1.434, 7.677, 23.298], [6.142, 5.01, 17.651], [2.216, 2.393, 20.56], [4.293, 8.381, 19.999], [2.808, 0.683, 24.777], [0.041, 4.407, 18.485], [0.001, 7.673, 24.832], [0.48, 7.598, 19.228], [5.244, 7.679, 24.835], [9.243, 0.246, 19.991], [7.566, 5.863, 16.488], [8.062, 0.679, 24.795], [5.159, 8.37, 18.152], [4.098, 2.428, 24.406], [3.419, 3.346, 19.272], [2.847, 5.925, 22.815], [1.487, 0.56, 21.195], [1.435, 4.176, 23.299], [2.853, 9.439, 22.817], [6.827, 0.544, 21.157], [5.579, 9.431, 23.025], [4.691, 1.926, 18.516], [8.738, 3.422, 17.777], [2.804, 4.18, 24.773], [9.356, 2.424, 24.416], [0.319, 5.925, 23.016], [1.72, 7.834, 20.953], [8.059, 7.679, 24.79], [6.689, 4.179, 23.316], [0.001, 4.175, 24.834], [0.674, 2.285, 19.136], [2.851, 2.426, 22.816], [1.776, 0.45, 16.788], [2.805, 7.68, 24.767], [7.254, 6.198, 18.95], [7.844, 9.386, 20.684], [1.789, 9.546, 18.884], [9.353, 5.924, 24.416], [4.896, 1.868, 14.218], [8.058, 4.178, 24.79], [8.108, 9.436, 22.834], [8.161, 7.487, 17.662], [0.005, 0.675, 24.837], [3.787, 0.937, 20.098], [6.693, 0.68, 23.319], [7.027, 8.859, 18.898], [5.578, 2.428, 23.026], [6.688, 7.679, 23.317], [1.637, 5.887, 18.824], [8.871, 7.172, 14.211], [1.114, 6.224, 14.527], [6.435, 6.711, 14.623], [10.01, 5.877, 13.852], [1.811, 9.434, 10.098], [0.072, 8.372, 11.774], [2.725, 5.994, 16.308], [3.809, 2.33, 16.708], [9.856, 5.484, 11.999], [9.904, 8.852, 18.004], [6.755, 1.17, 17.811], [4.405, 7.768, 14.269], [4.232, 10.276, 17.79], [9.494, 0.96, 17.04], [6.463, 8.103, 16.597], [3.398, 5.778, 20.408], [8.008, 2.008, 16.808], [8.549, 7.209, 10.551], [1.104, 3.861, 16.787], [4.876, 5.297, 16.001], [6.247, 3.266, 16.385], [1.028, 2.144, 14.034], [4.848, 3.274, 15.155], [6.409, 0.509, 11.013], [7.636, 0.741, 12.409], [7.925, 2.511, 20.344]]}, "structure_after_r2SCAN": {"cell_angstrom": [10.5, 10.5, 30.0], "elements": "O O O Si O Si O Si O O O Si Si O Si O Si O O Si O O O Si Si O O O Si Si O Si O Si O Si O Si O Si O O Si O Si O O O O Si O O O O O O O O O O Si O Si O Si O O O O O Si O Hf Hf O Hf O O O O O O Hf O Hf Hf O Hf O Hf O O O O O Hf Hf Hf O O Hf O Hf O O O O Hf Hf O O O Hf O O O Hf O O Hf O O O Hf O O O O O O Hf O Hf O O O Hf O O Hf O O Hf O O O La Mo O O La O O O O O O O O La Mo O O O O O Mo O Mo La", "tags": "11101001101000111110100100000011100101010110010010110101001111001000111022211212212212111122111211121212112121212212112221222121211121221212122111111111111111111111111111", "positions_angstrom": [[3.032, 5.616, 9.904], [6.86, 0.163, 13.741], [4.421, 0.088, 9.636], [3.048, 6.274, 8.393], [5.691, 6.116, 9.912], [3.704, 4.766, 5.928], [3.866, 1.414, 7.438], [5.445, 9.799, 10.632], [7.822, 2.266, 15.096], [5.513, 8.206, 5.313], [7.248, 5.416, 12.127], [8.765, 9.824, 6.246], [5.03, 0.634, 8.255], [2.208, 0.648, 5.489], [3.919, 8.018, 12.752], [8.308, 9.698, 11.69], [5.658, 7.387, 8.913], [9.797, 9.451, 9.489], [8.838, 1.851, 9.667], [8.962, 6.721, 6.437], [9.46, 4.745, 14.653], [8.94, 5.704, 7.717], [10.147, 10.12, 5.402], [2.576, 10.155, 17.438], [7.987, 1.631, 8.232], [7.657, 6.452, 5.466], [0.04, 3.918, 8.874], [5.44, 9.821, 7.364], [5.764, 9.775, 5.757], [8.961, 4.293, 8.513], [4.853, 9.093, 11.936], [9.232, 8.708, 10.836], [0.779, 1.256, 9.125], [3.611, 1.467, 5.838], [2.461, 5.691, 5.325], [6.269, 4.096, 12.343], [8.666, 0.412, 7.436], [0.38, 1.692, 12.668], [1.766, 6.825, 7.572], [0.727, 10.13, 9.04], [6.324, 6.992, 7.511], [8.261, 4.644, 9.93], [4.412, 5.593, 10.792], [6.371, 1.542, 8.305], [6.106, 6.777, 5.905], [2.876, 8.649, 16.96], [8.414, 3.063, 7.583], [5.112, 5.533, 5.502], [4.186, 6.57, 12.05], [1.471, 6.856, 5.963], [6.21, 8.69, 9.704], [1.141, 0.313, 12.295], [4.819, 0.511, 5.161], [2.994, 4.071, 14.832], [8.879, 8.308, 6.842], [4.972, 4.167, 11.348], [3.632, 4.993, 7.548], [3.628, 3.132, 5.516], [7.04, 2.69, 12.301], [0.34, 2.645, 11.322], [1.367, 9.338, 11.687], [5.733, 4.506, 13.824], [1.202, 9.896, 5.908], [1.726, 8.403, 5.428], [8.478, 5.748, 11.097], [1.096, 9.805, 7.512], [4.09, 7.516, 8.592], [7.354, 10.024, 5.429], [9.314, 1.303, 12.933], [2.423, 8.525, 12.538], [10.419, 2.462, 9.764], [10.402, 6.494, 5.695], [3.88, 9.829, 24.385], [9.137, 9.824, 24.397], [5.027, 1.076, 24.819], [2.745, 9.97, 20.739], [9.678, 6.636, 17.959], [0.1, 2.824, 23.0], [6.719, 8.031, 21.265], [5.352, 6.328, 23.0], [5.023, 4.579, 24.814], [4.476, 6.664, 18.254], [3.876, 6.326, 24.384], [7.883, 2.825, 22.814], [1.781, 2.734, 15.811], [1.218, 1.076, 23.282], [6.699, 4.768, 21.221], [-0.091, 0.718, 18.591], [5.891, 3.716, 18.94], [7.896, 6.34, 20.774], [0.103, 9.826, 23.002], [7.878, 6.328, 22.813], [1.527, 4.584, 21.162], [9.27, 4.937, 20.149], [9.15, 8.031, 20.298], [1.213, 8.075, 23.278], [6.006, 5.332, 17.67], [2.055, 2.781, 20.555], [4.071, 8.714, 19.971], [2.587, 1.081, 24.758], [-0.126, 4.775, 18.458], [-0.22, 8.071, 24.812], [0.301, 7.966, 19.195], [5.022, 8.077, 24.816], [9.036, 0.63, 19.942], [7.452, 6.169, 16.507], [7.841, 1.077, 24.776], [4.98, 8.693, 18.132], [3.877, 2.826, 24.387], [3.305, 3.706, 19.298], [2.626, 6.323, 22.795], [1.286, 0.94, 21.156], [1.214, 4.574, 23.28], [2.632, 9.837, 22.797], [6.62, 0.932, 21.123], [5.358, 9.829, 23.005], [4.557, 2.256, 18.558], [8.602, 3.78, 17.744], [2.583, 4.578, 24.753], [9.135, 2.822, 24.397], [0.098, 6.323, 22.997], [1.495, 8.224, 20.934], [7.837, 8.077, 24.77], [6.468, 4.577, 23.296], [-0.22, 4.573, 24.814], [0.515, 2.671, 19.127], [2.63, 2.824, 22.796], [1.667, 0.819, 16.766], [2.584, 8.078, 24.748], [7.053, 6.571, 18.947], [7.639, 9.778, 20.661], [1.639, 9.918, 18.854], [9.132, 6.322, 24.396], [4.848, 2.075, 14.322], [7.837, 4.576, 24.77], [7.887, 9.834, 22.814], [8.0, 7.863, 17.69], [-0.216, 1.074, 24.817], [3.618, 1.284, 20.12], [6.472, 1.078, 23.299], [6.835, 9.236, 18.874], [5.357, 2.827, 23.006], [6.467, 8.078, 23.297], [1.47, 6.272, 18.77], [8.798, 7.35, 14.085], [1.071, 6.539, 14.441], [6.387, 6.896, 14.634], [9.99, 6.093, 13.783], [1.779, 9.504, 10.114], [0.036, 8.411, 11.763], [2.644, 6.332, 16.263], [3.686, 2.693, 16.755], [9.854, 5.568, 11.955], [9.756, 9.238, 17.975], [6.638, 1.497, 17.763], [4.279, 7.838, 14.282], [4.096, 10.634, 17.813], [9.416, 1.346, 17.017], [6.298, 8.379, 16.59], [3.202, 6.178, 20.391], [7.892, 2.339, 16.782], [8.493, 7.278, 10.545], [1.011, 4.224, 16.779], [4.779, 5.557, 15.99], [6.157, 3.594, 16.394], [0.993, 2.316, 14.008], [4.757, 3.524, 15.18], [6.372, 0.554, 11.031], [7.599, 0.846, 12.42], [7.785, 2.897, 20.352]]}, "run_times": ["melt and quench of 2 cells with the learned potential PET-MAD, 64 runs (170 atoms): 2,538 to 6,444 s each on 4 vCPUs (AMD EPYC, Intel Xeon).", "r²SCAN relaxation, 128 runs (170 atoms): 143 to 1,009 s each on 16 vCPUs (AMD EPYC, Intel Xeon).", "HSE06 single point, 4 runs (170 atoms): 505 to 1,265 s each on 16 vCPUs (AMD EPYC, Intel Xeon)."]}